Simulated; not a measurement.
{"formula": "MoIr3", "space_group": "P6_3/mmc", "property": "electron–phonon coupling and superconductivity", "method": {"name": "Harmonic phonons and their coupling to the electrons by linear response in r²SCAN, without spin–orbit coupling, and then the isotropic Eliashberg equations, with an assumed μ* of 0.13, the conventional value (arXiv:cond-mat/9604124), which we take at the phonons' root mean square energy", "program": "dft", "known_error": "In our tests on 39 superconductors it gave 0.3 to 5.5 times the measured transition temperature, and typically 1.3 times, on 20 its λ was typically 1.5 times the value inferred from experiment, and a few metals that hardly superconduct, or don't, got transitions of up to 12 K."}, "notes": ["The mesh of phonons stands for a supercell 11 Å wide. The electrons' smearing of 0.4 eV, with which the phonons were calculated, can hide a weak charge-density wave. For the sums over the Fermi surface, the phonons and their coupling were interpolated onto a much denser mesh.", "Spin–orbit coupling is left out, which may matter with Ir.", "Our own script gets the gap at 0 K, which is Δ and not 2Δ, from the isotropic transition by Mitrović's fit, the coherence length from that gap, and the penetration depth from λ and the plasma energy, as means over directions for a crystal without defects."], "caution": "Some of these results are doubtful; see the notes after them.", "values": {"electron_phonon_coupling_lambda": 0.4, "lambda_by_the_element_that_moves": {"Mo": 0.06, "Ir": 0.34}, "three_lowest_branches_share_of_lambda_percent": 11, "most_strongly_coupled_share_of_the_zone_that_gives_half_of_lambda_percent": 45, "superconducting_temperature_K": 0.36, "superconducting_temperature_at_other_mu_star_K": {"0.10": 0.87, "0.16": 0.11}, "superconducting_temperature_anisotropic_K": 0.39, "superconducting_temperature_by_mcmillans_formula_K": 0.4, "superconducting_temperature_by_allen_and_dynes_formula_K": 0.41, "superconducting_gap_meV": 0.056, "london_penetration_depth_nm": 42, "coherence_length_nm": 1500, "sommerfeld_coefficient_with_phonon_enhancement_mJ_per_K2_per_mol_of_formula_units": 7.6, "states_of_both_spins_at_fermi_level_per_eV_per_atom": 0.57, "plasma_energy_eV": 5.6, "root_mean_square_fermi_speed_1e6_m_per_s": 0.55, "coupling_weighted_logarithmic_mean_phonon_energy_meV": 19, "coupling_weighted_root_mean_square_phonon_energy_meV": 20, "lambda_times_mean_square_phonon_energy_meV2": 160, "phonon_energy_below_which_half_of_lambda_lies_meV": 19, "highest_phonon_energy_meV": 32}, "structure": {"cell": {"a": 5.502, "c": 4.387}, "sites": [["Mo", "2c", "1/3", "2/3", 0.25], ["Ir", "6h", 0.8336, 0.6672, 0.25]], "relaxed_in": "r²SCAN", "starting_structure": "a measured one from the Crystallography Open Database"}, "ground_state": {"method": "r²SCAN", "program": "dft", "energy_above_hull_meV_per_atom": 0, "magnetic_order": "none"}, "notes_on_the_results": {"notes": ["The anisotropic transition temperature is from equations that let the gap vary over the Fermi surface, and follow the density of states away from the Fermi level. At a quarter of that temperature, the middle 90% of the states at the Fermi level have gaps of 0.045 to 0.069 meV, a spread of 42% of their mean. With a transition under 1 K, that spread is unsure, and isn't among the values.", "With an eighth of the points on the mesh for the Fermi surface, λ comes out 4% higher, and the transition 0.1 K higher. The full mesh's density of states is within 3% of the converged one. The phonons' own mesh wasn't refined. At q = (0, 0, 0.5) and q = (0.5, 0, 0.5) in the reciprocal axes of the cell that is given, where a distortion would double the primitive cell, the phonons are merely interpolated, so an instability there could be missed."]}, "run_times": {"this_property": ["r²SCAN single point, 2 runs (8 atoms): 7 s (96 k-points) and 8 s (891 k-points) on 4 vCPUs (Intel Xeon).", "r²SCAN relaxation (8 atoms, 441 k-points, 4 steps): 16 s on 4 vCPUs (Intel Xeon Platinum 8488C).", "r²SCAN DFPT electron–phonon coupling with its ground state, Boltzmann resistivity and Eliashberg equations (8 atoms, 324 k-points, 12-point q-mesh, 6,144-point fine k- and q-mesh): 12 min on 60 vCPUs (AMD EPYC).", "Together these used 12 vCPU-hours."]}}